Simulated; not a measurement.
{"formula": "HgGa2Se2", "space_group": "R-3m", "property": "surface energy and band edges", "of": {"face": "(0 0 0 1)", "terminations": ["Se, with Ga at 1.17 Å beneath it as cut", "Hg, with Se at 3.06 Å beneath it as cut"]}, "method": {"name": "r²SCAN+rVV10 on a slab, with HSE06 for the band edges that are marked so", "program": "dft", "known_error": "In our tests on ten faces, ionisation energies were on average 0.4 eV off in HSE06 and 0.8 in r²SCAN, and up to 1.1 and 1.7 too low (MgO), and seven faces' affinities 0.3 and 0.4 eV off on average, and up to 0.9 and 1.2; the surface energy is untested."}, "notes": ["Layers, chains or molecules can stay where the learned potential left them, with forces under the limit, so the outer atoms' moves are unsure.", "The cut breaks no bond between nearest neighbours.", "The slab's two sides differ, so its energy and stress are their means, and any pair of numbers is in the order of the terminations.", "The slab is bare and stoichiometric. A learned potential (PET-OMat) chose its cut and starting positions, from which r²SCAN+rVV10 relaxed it, with its middle held. A reconstruction may have been missed.", "The values leave out spin–orbit coupling.", "The remaining notes are on the crystal's structure and ground state.", "The gap in r²SCAN+rVV10 is typically 20 to 30% too narrow, by our tests."], "structure": {"cell": {"a": 3.74, "c": 32.624}, "sites": [["Hg", "3a", 0, 0, 0], ["Ga", "6c", 0, 0, 0.4628], ["Se", "6c", 0, 0, 0.2396]], "relaxed_in": "r²SCAN+rVV10", "starting_structure": "a calculated one from the Alexandria database", "slab": {"atoms": 10, "thickness_A": 21.7, "surface_cell": {"a": 3.74, "b": 3.74, "gamma": 60.0}}}, "values": {"mean_surface_energy_J_per_m2": 0.16, "cleavage_energy_meV_per_A2": 19.9, "ionisation_energy_eV": [5.38, 5.57], "electron_affinity_eV": [3.93, 4.12], "ionisation_energy_hse06_eV": [5.58, 5.69], "electron_affinity_hse06_eV": [3.79, 3.9], "mean_tensile_surface_stress_averaged_over_directions_N_per_m": 0.0, "outer_atoms_move_out_from_slab_middle_A": [{"Se": 0.0}, {"Hg": 0.0}]}, "ground_state": {"method": "r²SCAN+rVV10", "program": "dft", "energy_above_hull_meV_per_atom": 49, "magnetic_order": "none"}, "notes_on_the_results": {"notes": ["Another cut of this face gives 0.28 J/m².", "The remaining notes are on the crystal's structure and ground state.", "The crystal's relaxation began in space group C2/m with 5 atoms in the primitive cell, and ended within 0.03 Å of the higher symmetry of space group R-3m."]}, "run_times": {"this_property": ["The learned potential PET-OMat, first guess at the structure, which DFT may not use (5 atoms): 9 s on 4 vCPUs (AMD EPYC).", "The learned potential PET-OMat, screening and relaxations of candidate slabs (at most 128 atoms, 14 faces): 7.1 min on 16 vCPUs (AMD EPYC).", "r²SCAN+rVV10 single point, 8 runs: from 7 s (5 atoms, 16 k-points, cell with vacuum) to 18 s (10 atoms, 24 k-points, cell with vacuum) on 4 vCPUs (AMD EPYC), summing to 95 s.", "r²SCAN+rVV10 single point (20 atoms, 24 k-points, cell with vacuum): 15 s on 16 vCPUs (AMD EPYC).", "r²SCAN+rVV10 relaxation in a fixed cell (5 atoms, 25 k-points, cell with vacuum, 2 steps): 11 s on 4 vCPUs (AMD EPYC).", "r²SCAN+rVV10 relaxation in a fixed cell, 2 runs (cell with vacuum): 8 s (10 atoms, 25 k-points, 2 steps) and 15 s (20 atoms, 15 k-points, 5 steps) on 16 vCPUs (AMD EPYC).", "r²SCAN+rVV10 single point with band energies, 2 runs (cell with vacuum): 11 s (10 atoms, 36 k-points, bands at 34 k-points) and 23 s (20 atoms, 24 k-points, bands at 26 k-points) on 16 vCPUs (AMD EPYC).", "r²SCAN+rVV10 single point with band energies, 2 runs (5 atoms, bands at 1 k-point): 7 s (60 k-points) and 9 s (120 k-points) on 4 vCPUs (AMD EPYC).", "HSE06 single point with band energies (5 atoms, 120 k-points, bands at 2 k-points): 38 s on 16 vCPUs (Intel Xeon).", "HSE06 single point, 2 runs (cell with vacuum): 12 s (5 atoms, 16 k-points) and 18 s (10 atoms, 8 k-points) on 16 vCPUs (AMD EPYC).", "r²SCAN+rVV10 relaxation in a fixed cell (10 atoms, 15 k-points, cell with vacuum, 5 steps): 7 s on 16 vCPUs (AMD EPYC).", "Together these used 2.7 vCPU-hours.", "These runs were for 2 cuts of its faces together."]}}